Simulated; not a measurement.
{"property": "capture of carriers at a defect's level", "host": "α-Al₂O₃", "formula": "Al2O3", "space_group": "R-3c", "defect": "P on a site of Al", "symbol": "P_Al", "level": "(0/-1)", "series": ["Capture at the levels of P_Al in α-Al₂O₃", "Capture at the (0/-1) level of P_Al in α-Al₂O₃, alone and with a neighbouring defect", "Capture at the (0/-1) level of defects on a site of Al in α-Al₂O₃", "Capture at the (0/-1) level of P on a cation's site, in several hosts"], "method": "Every value is calculated by DFT, and not measured, in our plane-wave PAW DFT code. Each is under its method's name: the screened hybrid HSE06; DD-r²SCAN, which is r²SCAN with a share of 1/ε∞ = 0.322 of unscreened exact exchange; the middle-range hybrid HISS; or plain r²SCAN, whose gap is too narrow. The cell has 190 sites, on r²SCAN's lattice, with one mean-value k-point and smooth cutoffs centred on 510 eV (HSE06 and HISS) and 540 eV (DD-r²SCAN and r²SCAN). Each charge's start came from a search of many sites, shapes and spins in r²SCAN and HSE06. HSE06 relaxed those starts. To find two states that a downhill path joins, one charge's structure is then given the other charge and relaxed. Each method relaxed both states at those spins, and followed each along the line through the minima, with closed shells kept unpolarised. Lower electronic states were searched for at both minima's structures, and not at the other points. The points take a looser SCF tolerance than the default, which moved a test's energy by under 0.2 meV. Where the carrier leaves its orbital on the defect, the difference of the two curves is extended as a straight line. Levels have Kumagai and Oba's correction (Phys. Rev. B 89, 195205), and count from that method's own band edges. The ions beyond the cell are added, as a second vibration that a point charge displaces, to the relaxation energies, Huang–Rhys factors, light, barriers and cross-sections. Cross-sections follow Alkauskas, Yan and Van de Walle (Phys. Rev. B 90, 075202), on each method's anharmonic curves. All take HSE06's electron–phonon coupling with the bands within 26 meV of the edge, uncorrected for the cell's charge, and a point charge's Sommerfeld factor at HSE06's harmonic mean mass. That analysis is by our own code. There is no spin–orbit coupling, dispersion term, vibrational entropy or narrowing of the gap by vibrations.", "lab_check": {"result": "This kind missed most of the marks that were set before it was compared with measurements. Only its levels passed. The figures are HSE06's, mostly for Si, Ge and GaN, and no gate oxide or silicon nitride was checked.", "levels": "Passed in HSE06 and DD-r²SCAN, and missed in the other two. 55 of 57 were found, and missed by 0.13 eV on average (10% of the gap), and by up to 0.67. DD-r²SCAN's missed by 0.13, HISS's by 0.18 and r²SCAN's by 0.28. Differences within a host missed by 0.14 eV, which is 90% of their mean size, though those over 0.2 eV had the right sign in 93% of pairs. The only three in oxides (Ga₂O₃ and ZnO) were all about 0.4 eV too shallow (34 to 71% of their depth). HSE06's gaps of GaN and AlN are 8% too narrow, and the other hybrids' 5 to 16% too wide. Oxides' gaps may be further off.", "relaxation_energies": "Missed. 20 were too large by 0.17 eV on average (53% of the measured mean), as an offset and not a factor, and the other hybrids' were larger still. In GaN about 0.07 eV of that comes from how the measured ones are defined. Changes within a host were good to 28%, and those over 0.1 eV had the right sign in 96% of pairs. Ten phonon energies were 37% too low, largely as they leave out the ions beyond the cell.", "light": "Missed. All 16 energies were too low, by 0.45 eV on average (17%; DD-r²SCAN's missed by 12% and HISS's by 11%) and by up to 1.3 in ZnO, though changes over 0.2 eV within a host all had the right sign. Ten widths in GaN were within 11% on average, but their order was unreliable.", "cross_sections": "Missed badly. 30 of 44 got a value. The 16 that release under three times their relaxation energy were off by a median factor of 10, and by up to 10⁵. The other 14 were off by a median factor of about 6,000, and by up to 10¹⁰ or more, nearly all too low, as were all 7 at attractive centres.", "barriers": "Missed. The cross-sections' own had a value for only 11, which missed by 0.02 eV on average, or as much as their size. Of the 16 classical barriers on the curves, 8 were under 0.1 eV, and the rest were 0.12 to 2.3 eV. So a high barrier or a small cross-section here doesn't show that the real capture is slow."}, "known_error": "A random sample, of 69 levels of 25 defects, was repeated in HSE06 in a cell about twice as large, at one k-point. In gaps over 2 eV the levels moved by 0.3% of the gap on average, the relaxation energies by 1.5% of their mean and the barriers by 5% of theirs. In narrower gaps those were 1.3%, 7% and 27%, the last mostly in a few cases. Cross-sections typically moved under twofold, but at worst by over 10⁵ (in Ge). By the later, fuller set of those repeats, about one in nine distances between the minima, and one in seven Huang–Rhys factors, moved by 10% or more. Searching 26 crossings in all coordinates changed their barriers by about 20% of their mean, and lowered 5 by over 0.1 eV. In a small cell, VASP's HSE06 repeated 172 sums of the two relaxation energies to 0.3% of their mean in the wider gaps, and to 0.5% in the narrower. In one more it ended in another electronic state, and was 55% higher. A barrier that rests on an extended curve is rough. Searching 47 defects again, with three times the random moves, found a state that was over 0.1 eV lower at 5 of their 154 stable charges (3%), all in oxides.", "definitions": "Q is the mass-weighted distance along the straight line from the higher charge's minimum (x = 0) to the lower's (x = 1). A charge's relaxation energy is its energy at the other's structure above its own minimum. Its phonon energy is from the cell's curvature along Q about that minimum, and its Huang–Rhys factor counts the phonons in its relaxation. A barrier on the curves is the least classical energy at which the two states meet, with the carrier at its band's edge. Tunnelling or a crossing off the line can make a real activation energy far lower, and a repulsive centre's field adds to it. Marcus's is (released − λ)²/4λ, for the mean relaxation energy λ, where the two are within twofold. A capture is inverted if it releases more than the final charge's relaxation energy. Light's energies are vertical ones, between the level and that band's edge. They're given where they lie in the gap and both charges keep the carrier on the defect, and don't show that it glows. A width is at half height, for a Gaussian. It takes one vibration along the line for all those in the cell, and so is narrower than they would give wherever soft and stiff ones both take part. A cross-section is for direct capture by many phonons alone, into one final structure, and is the coefficient over √(3kT/m), with the density-of-states mass. It leaves out capture through excited or hydrogen-like states, other vibrations, Auger capture and light, so a real one can be far larger. The carrier is taken to be in its band, though many oxides trap holes by themselves. A host's atom between the sites, with an empty site beside it, has sometimes just swung aside by about 1 Å, with its bonds whole. A small v is a vacancy.", "notes_with_values_in_HSE06_unless_they_name_another_method": ["Some of these results are doubtful; see the notes after them."], "band_gap_eV": {"HSE06": 8.11, "DD-r²SCAN": 10.15, "HISS": 9.45, "r²SCAN": 7.15}, "level_above_valence_band_eV": {"HSE06": 6.11, "DD-r²SCAN": 7.1, "HISS": 6.78, "r²SCAN": 5.19}, "distance_between_the_minima_u½Å": {"HSE06": 3.52, "DD-r²SCAN": 4.08, "HISS": 4.11, "r²SCAN": 3.41}, "longest_move_of_an_atom_Å": {"HSE06": 0.35, "DD-r²SCAN": 0.57, "HISS": 0.57, "r²SCAN": 0.34}, "part_of_each_relaxation_energy_from_ions_beyond_the_cell_eV": 0.39, "states": [{"charge": 0, "net_spin_μB": 0, "structure_in_HSE06": "One P lies on a 6-fold site of Al, with 3 O at 1.70 Å.", "relaxation_energy_eV": {"HSE06": 2.56, "DD-r²SCAN": 2.62, "HISS": 2.69, "r²SCAN": 2.28}, "phonon_energy_meV": {"HSE06": 52, "DD-r²SCAN": 53, "HISS": 54, "r²SCAN": 50}, "Huang_Rhys_factor": {"HSE06": 45.0, "DD-r²SCAN": 45.0, "HISS": 46.0, "r²SCAN": 41.0}}, {"charge": -1, "net_spin_μB": 1, "structure_in_HSE06": "One P lies 0.63 Å from a 6-fold site of Al, with 3 O at 1.89 to 1.90 Å.", "relaxation_is_a_rough_one_from_an_extended_curve_in": "HSE06, DD-r²SCAN, HISS and r²SCAN", "relaxation_energy_eV": {"HSE06": 3.65, "DD-r²SCAN": 4.21, "HISS": 4.28, "r²SCAN": 3.39}, "phonon_energy_meV": {"HSE06": 46, "DD-r²SCAN": 45, "HISS": 46, "r²SCAN": 45}, "Huang_Rhys_factor": {"HSE06": 74.0, "DD-r²SCAN": 88.0, "HISS": 89.0, "r²SCAN": 70.0}}], "electron_capture": {"reaction": "P_Al(0) + e⁻ → P_Al(-1)", "centre": "neutral", "energy_released_eV": {"HSE06": 2.0, "DD-r²SCAN": 3.05, "HISS": 2.66, "r²SCAN": 1.96}, "barrier_rests_on_an_extended_curve_in": "HSE06, DD-r²SCAN, HISS and r²SCAN", "Marcus's_barrier_eV": {"HSE06": 0.1, "DD-r²SCAN": 0.01, "HISS": 0.05, "r²SCAN": 0.07}, "absorbed_light_that_frees_the_carrier_eV": {"HSE06": 4.56, "DD-r²SCAN": 5.67, "HISS": 5.35, "r²SCAN": 4.24}, "direct_multiphonon_cross_section_at_300_K_cm²": {"HSE06": 4.6e-18, "DD-r²SCAN": 3.2e-16, "HISS": 1.9e-17, "r²SCAN": 1.6e-17}, "its_range_among_the_hybrids_in_decades": 1.8, "in_HSE06": {"coupling_eV_per_u½Å": 0.024, "coupling_taken_at": "P_Al(-1)", "Sommerfeld_factor_at_300_K": 1.0, "coefficient_at_300_K_cm³_per_s": 8.6e-11, "cross_section_cm²": {"150 K": 8.5e-19, "450 K": 1.7e-17}, "its_activation_energy_near_300_K_eV": 0.09}}, "hole_capture": {"reaction": "P_Al(-1) + h⁺ → P_Al(0)", "centre": "attractive", "energy_released_eV": {"HSE06": 6.11, "DD-r²SCAN": 7.1, "HISS": 6.78, "r²SCAN": 5.19}, "barrier_on_the_curves_eV": {"HSE06": "not found, as the level stops moving", "DD-r²SCAN": "not found, as the level stops moving", "HISS": "not found, as the level stops moving", "r²SCAN": "not found, as the level stops moving"}, "Marcus's_barrier_eV": {"HSE06": 0.73, "DD-r²SCAN": 1.0, "HISS": 0.78, "r²SCAN": 0.49}, "emitted_light_eV": {"HSE06": 3.56, "DD-r²SCAN": 4.48, "HISS": 4.09, "r²SCAN": 2.91}, "its_width_at_0_K_eV": {"HSE06": 0.65, "DD-r²SCAN": 0.6, "HISS": 0.6, "r²SCAN": 0.63}, "no_cross_section": "The curves give none."}, "agreement_between_methods": {"the_level_lies": {"in the gap's upper half": "HSE06, DD-r²SCAN, HISS and r²SCAN"}, "the_electron's_capture_is": {"not inverted": "HSE06, DD-r²SCAN, HISS and r²SCAN"}, "the_hole's_capture_is": {"inverted": "HSE06, DD-r²SCAN, HISS and r²SCAN"}, "range_of_λ_among_the_hybrids_as_percent_of_its_mean": 11}, "atoms_in_HSE06": {"orbital_that_takes_the_carrier": "By Löwdin's projections at x = 0.5 and one k-point, which can make like atoms differ, it has 61% on P1 (mostly p), 8% on O2 (mostly p), 8% on O1 (mostly p) and 8% on O3 (mostly p), and 1% on the half of the atoms that is furthest from the defect.", "bonds_and_near_distances_that_change_most_Å_from_0_to_-1": ["Al2–O2 2.203 → 1.939", "Al1–O1 2.203 → 1.943", "Al3–O3 2.203 → 1.944", "O2–P1 1.703 → 1.899", "O1–P1 1.703 → 1.891", "O3–P1 1.703 → 1.885"], "columns": "atom | place at x = 0, in Å from the defect's middle | move to x = 1, in Å | moments at x = 0 and 1, in μB | Bader charges likewise", "nearest_atoms": ["P1 | 0.00 0.00 0.00 | 0.00 0.00 0.34 | 0.00 0.60 | 2.23 1.31", "O1 | 0.70 1.39 0.70 | 0.14 0.29 -0.12 | 0.00 0.04 | -1.66 -1.62", "O2 | -1.55 -0.08 0.70 | -0.33 -0.03 -0.12 | 0.00 0.04 | -1.66 -1.61", "O3 | 0.85 -1.30 0.70 | 0.18 -0.26 -0.12 | 0.00 0.04 | -1.66 -1.62", "Al1 | -0.04 2.76 -0.85 | 0.04 -0.05 0.03 | 0.00 0.01 | 2.59 2.59", "Al2 | -2.37 -1.42 -0.85 | 0.02 0.05 0.03 | 0.00 0.01 | 2.59 2.59", "Al3 | 2.42 -1.34 -0.85 | -0.06 -0.01 0.03 | 0.00 0.01 | 2.59 2.59"]}, "curves_in_HSE06": {"columns": "x | Q in u½Å | the cell's energy in eV above its own minimum, of P_Al(0) | of P_Al(-1). Brackets mark a point that the curve leaves out, as one charge's electrons are changing their state there or before it, and a dash one that wasn't obtained.", "points": ["-0.73 | -2.59 | 2.614 | (5.059)", "-0.55 | -1.94 | 1.413 | (3.871)", "-0.37 | -1.30 | 0.614 | (3.083)", "-0.20 | -0.71 | 0.177 | (2.650)", "0.00 | 0.00 | 0.000 | (2.453)", "0.25 | 0.88 | 0.228 | 1.878", "0.50 | 1.76 | 0.783 | 0.805", "0.75 | 2.64 | 1.453 | 0.189", "1.00 | 3.52 | 2.161 | 0.000", "1.21 | 4.27 | 2.865 | 0.148", "1.42 | 5.02 | 3.747 | 0.625", "1.62 | 5.71 | 4.805 | 1.405", "1.83 | 6.46 | 6.211 | 2.590"]}, "host_crystal": {"primitive_cell_Å": ["-4.7596 0.0000 0.0000", "2.3798 -4.1219 0.0000", "-2.3798 1.3740 4.3321"], "supercell_matrix": [[-2, -3, -1], [0, 2, -1], [3, 0, -1]], "nearest_image_Å": 12.7, "means_over_directions_in_r²SCAN": {"optical_permittivity": 3.1, "static_permittivity": 10.1, "mean_longitudinal_optical_phonon_meV": 108}, "masses_of_one_band_and_valley_in_HSE06": {"electron": {"density_of_states": 0.38, "harmonic_mean": 0.38}, "hole": {"density_of_states": 2.1, "harmonic_mean": 0.9}}}, "notes_on_the_results": {"notes_with_values_in_HSE06_unless_they_name_another_method": ["In HSE06, DD-r²SCAN, HISS and r²SCAN the level stops moving along the line before it reaches the valence band. An excited state, which an extended curve may follow, or other motions could still take it there, so this doesn't show that holes are captured slowly."]}, "run_times": ["HSE06 relaxation and search for lower electronic states in our DFT code, 3 runs (190 atoms): 15 to 19 s each on one H200.", "HSE06 in our DFT code: both charges' relaxations, the points of both curves, and the searches for lower electronic states (190 atoms): 195 s on one H200.", "HSE06 relaxation of the perfect supercell, and band edges in the primitive cell, in our DFT code (190 atoms): 22 s on one H200.", "HSE06 electron–phonon couplings with the band edges in our DFT code (190 atoms): 65 s on one H200.", "DD-r²SCAN in our DFT code: both charges' relaxations, the points of both curves, and the searches for lower electronic states (190 atoms): 206 s on one H200.", "DD-r²SCAN relaxation of the perfect supercell, and band edges in the primitive cell, in our DFT code (190 atoms): 14 s on one H200.", "HISS in our DFT code: both charges' relaxations, the points of both curves, and the searches for lower electronic states (190 atoms): 267 s on one H200.", "HISS relaxation of the perfect supercell, and band edges in the primitive cell, in our DFT code (190 atoms): 28 s on one H200.", "r²SCAN in our DFT code: both charges' relaxations, the points of both curves, and the searches for lower electronic states (190 atoms): 524 s on 32 vCPUs (AMD EPYC).", "r²SCAN relaxation of the perfect supercell, and band edges in the primitive cell, in our DFT code (190 atoms): 12 s on 32 vCPUs (AMD EPYC)."]}